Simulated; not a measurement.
{"formula": "Ag2HgSiTeS3", "space_group": "Cm", "property": "surface energy and band edges", "of": {"face": "(1 1 0)", "terminations": ["half a plane of Te, with Ag at 0.53 Å beneath it as cut", "half a plane of Te, with Hg at 0.75 Å beneath it as cut"]}, "method": {"name": "r²SCAN+rVV10 on a slab", "program": "dft"}, "notes": ["The cut leaves half of one plane on each side, and a face that ends in a whole plane can have very different values.", "The slab's two sides differ, so its energy and stress are their means, and any pair of numbers is in the order of the terminations.", "The slab is bare and stoichiometric. A learned potential (PET-OMat) chose its cut.", "The values leave out spin–orbit coupling.", "The remaining notes are on the crystal's structure and ground state.", "r²SCAN+rVV10 puts Cu's and Ag's filled d levels too high, so such a compound's gap is typically 0.6 to 1.1 eV too narrow, and can close."], "caution": "Some of these results are doubtful; see the notes after them.", "structure": {"cell": {"a": 8.231, "b": 7.89, "c": 7.065, "beta": 124.13}, "sites": [["Ag", "4b", 0, 0.2003, 0], ["Hg", "2a", 0.4474, 0, 0.4881], ["Si", "2a", 0.9356, 0, 0.4558], ["Te", "2a", 0.3026, 0, 0.7521], ["S", "2a", 0.8252, 0, 0.6646], ["S", "4b", 0.3562, 0.2822, 0.2413]], "relaxed_in": "r²SCAN+rVV10", "starting_structure": "a calculated one from the Open Quantum Materials Database", "slab": {"atoms": 64, "thickness_A": 20.6, "surface_cell": {"a": 7.07, "b": 10.71, "gamma": 103.2}}}, "values": {"mean_surface_energy_J_per_m2": null, "ionisation_energy_eV": null, "electron_affinity_eV": null}, "ground_state": {"method": "r²SCAN+rVV10", "program": "dft", "energy_above_hull_meV_per_atom": 68, "magnetic_order": "none"}, "notes_on_the_results": {"notes": ["As cut, the slab has an electric field inside, from a polar cut or from charge that passes between its sides, and it wasn't relaxed. Another termination of this face needn't have one. Such a field tilts a slab's levels, and makes its energy depend on its thickness. So its figures are unreliable, and none is given as a value.", "The cut breaks 2.7 Ag–S (2.51 Å), 2.7 Ag–Te (2.85 Å), 2.7 Hg–S (2.66 Å), 1.4 Hg–Te (2.72 Å) and 1.4 Si–Te (2.53 Å) bonds per nm², for the two new faces together."], "on_the_method": {"known_error": "None applies, since it gives no value."}}, "run_times": {"this_property": ["The learned potential PET-OMat, first guess at the structure, which DFT may not use (8 atoms): 9 s on 4 vCPUs (Intel Xeon).", "The learned potential PET-OMat, screening and relaxations of candidate slabs, 4 runs (at most 128 atoms): from 98 s (1 face) to 5.9 min (13 faces) on 16 vCPUs, summing to 11 min.", "r²SCAN+rVV10 single point, 21 runs: from 16 s (16 atoms, 84 k-points) to 5.9 min (96 atoms, 30 k-points, cell with vacuum) on 16 vCPUs (AMD EPYC), summing to 36 min.", "r²SCAN+rVV10 single point, 3 runs: from 19 s (8 atoms, 150 k-points) to 45 s (16 atoms, 84 k-points) on 4 vCPUs, summing to 91 s.", "r²SCAN+rVV10 relaxation in a fixed cell, 3 runs (12 k-points, cell with vacuum): from 2.2 min (48 atoms, 10 steps) to 3.7 min (64 atoms, 9 steps) on 16 vCPUs (AMD EPYC), summing to 8.2 min.", "r²SCAN+rVV10 single point with band energies (64 atoms, 12 k-points, bands at 17 k-points, cell with vacuum): 2.1 min on 16 vCPUs (AMD EPYC).", "r²SCAN+rVV10 single point with band energies, 2 runs (8 atoms, bands at 1 k-point): 9 s (75 k-points) and 12 s (100 k-points) on 4 vCPUs (AMD EPYC).", "HSE06 single point with band energies (8 atoms, 75 k-points, bands at 3 k-points): 24 s on 16 vCPUs (AMD EPYC).", "HSE06 single point (48 atoms, 6 k-points, cell with vacuum): 2.7 min on 16 vCPUs (AMD EPYC).", "Together these used 16 vCPU-hours.", "These runs were for 6 cuts of its faces together."]}}